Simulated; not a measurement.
{"formula": "NiFe5(PO4)6", "space_group": "P1", "property": "altermagnetism and spin splitting", "method": {"name": "r²SCAN+U (U = 2.4 eV on Ni and 2.5 eV on Fe)", "program": "dft", "known_error": "Its classing of a given order agreed with a second analysis for all 137 antiferromagnets in our tests, so it is as sure as the calculated order and structure."}, "notes": ["These values belong to the calculated collinear order, which may well not be the real one, and another order would have others.", "In the calculated order, spins are parallel out to 2.87 Å, and opposed in all of the Fe2–Fe3 pairs at 2.95 Å and in none of the Fe4–Fe5 pairs at 2.96 Å. An element's sites are numbered as they come in the structure. The real crystal's pattern can be another.", "The remaining notes are on the crystal's structure and ground state.", "A non-collinear magnetic order, of which none was calculated, may be lower.", "In our tests on oxides, the gap in r²SCAN with a U missed measured ones by 0.5 eV on average, and was about as often too wide as too narrow.", "r²SCAN+U can choose the wrong magnetic order, or give one to a crystal that really has none.", "With a U, an order of the d orbitals can distort a crystal far more than it really does."], "caution": "The crystal's structure or ground state is in some doubt; see the notes after the results.", "values": {"is_altermagnet": false, "largest_spin_moment_within_a_sphere_μB": 4.1}, "structure": {"cell": {"a": 8.306, "b": 8.315, "c": 8.346, "alpha": 61.71, "beta": 62.09, "gamma": 62.06}, "sites": [["Ni", "1a", 0, 0, 0], ["Fe", "1a", 0.2096, 0.2013, 0.217], ["Fe", "1a", 0.3586, 0.3512, 0.3573], ["Fe", "1a", 0.5028, 0.4999, 0.505], ["Fe", "1a", 0.7107, 0.7057, 0.7131], ["Fe", "1a", 0.8544, 0.8556, 0.8615], ["P", "1a", 0.1051, 0.3991, 0.8108], ["P", "1a", 0.3051, 0.897, 0.6111], ["P", "1a", 0.4038, 0.8062, 0.1086], ["P", "1a", 0.606, 0.3046, 0.9103], ["P", "1a", 0.8078, 0.1017, 0.4058], ["P", "1a", 0.906, 0.6037, 0.3116], ["O", "1a", 0.0271, 0.2478, 0.8428], ["O", "1a", 0.1021, 0.9155, 0.763], ["O", "1a", 0.1074, 0.4466, 0.2993], ["O", "1a", 0.1793, 0.3435, 0.9696], ["O", "1a", 0.2487, 0.8561, 0.0325], ["O", "1a", 0.2622, 0.4074, 0.6114], ["O", "1a", 0.2977, 0.1001, 0.4561], ["O", "1a", 0.3417, 0.7454, 0.5358], ["O", "1a", 0.369, 0.9575, 0.1836], ["O", "1a", 0.4148, 0.602, 0.2646], ["O", "1a", 0.4502, 0.2931, 0.1111], ["O", "1a", 0.4629, 0.8442, 0.6868], ["O", "1a", 0.5276, 0.3591, 0.7544], ["O", "1a", 0.6041, 0.2584, 0.4229], ["O", "1a", 0.6088, 0.788, 0.9562], ["O", "1a", 0.689, 0.4531, 0.8702], ["O", "1a", 0.7485, 0.5305, 0.3563], ["O", "1a", 0.7558, 0.1009, 0.9226], ["O", "1a", 0.792, 0.9474, 0.6108], ["O", "1a", 0.8486, 0.0336, 0.2495], ["O", "1a", 0.8643, 0.6766, 0.4667], ["O", "1a", 0.9204, 0.7574, 0.109], ["O", "1a", 0.9545, 0.602, 0.7978], ["O", "1a", 0.9623, 0.1756, 0.3678]], "relaxed_in": "r²SCAN+U (U = 2.4 eV on Ni and 2.5 eV on Fe)", "starting_structure": "a calculated one from the Materials Project"}, "ground_state": {"method": "r²SCAN+U", "program": "dft", "energy_above_hull_meV_per_atom": 71, "magnetic_order": "antiferromagnetic", "kind_of_order_is_decided_in_this_method": false}, "notes_on_the_results": {"notes": ["It isn't an altermagnet, since a translation takes one spin's atoms to the other's, which makes the two spins' bands the same at every k-point. None of the orders that were searched is one.", "The remaining notes are on the crystal's structure and ground state.", "The crystal's relaxation began in space group R3 with 36 atoms in the primitive cell, and didn't keep that symmetry.", "The magnetic order is undecided, since the runs disagree on how the lowest states rank.", "Against the structure on which the magnetic orders were first compared, the lowest one's relaxation shifts atoms by up to 0.13 Å."]}}